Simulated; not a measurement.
{"formula": "FeF3", "space_group": "R-3c", "property": "shifts of the vibrations at Γ with pressure", "method": {"name": "harmonic modes at Γ, from force constants by displacements in r²SCAN+U, in cells with 2% less and more volume, with the shape and atoms relaxed, in the same magnetic order", "program": "The DFT code, with our own scripts for the modes and their slopes", "known_error": "We haven't tested a magnet's slopes against measurement, but in 14 insulators without moments, half of 62 measured slopes, all under 10 cm⁻¹ per GPa, were met within 0.4."}, "notes": ["A Grüneisen parameter is −d ln ν/d ln V, and a slope is that times the frequency over the bulk modulus, both at zero pressure and 0 K.", "In our tests, two codes' Grüneisen parameters differed by up to 0.15 for lines above 170 cm⁻¹, and mostly by up to 0.4 for those from 90 to 150, and none under 90 was compared. For a line near 90 cm⁻¹ that pressure softens fast, they were −5.9 and −4.4.", "Polar modes are taken at their transverse frequencies.", "The remaining notes are on the crystal's structure and ground state.", "In our tests on five chlorides and bromides, the gap in r²SCAN with a U was up to 1.5 eV too narrow. We have tested no fluoride, whose gap may be several eV too narrow.", "r²SCAN+U can choose the wrong magnetic order, or give one to a crystal that really has none."], "values": {"highest_mode_slope_cm-1_per_GPa": -4.3, "highest_mode_gruneisen_parameter": -0.12, "least_gruneisen_parameter_of_modes_from_50_cm-1": -0.12, "modes": [{"frequency_cm-1": 111, "symmetry": "Eg", "allowed_in": "Raman", "gruneisen_parameter": 4.8, "slope_cm-1_per_GPa": 29.2, "kinetic_energy_and_motion": "F 100%"}, {"frequency_cm-1": 165, "symmetry": "Eu", "allowed_in": "infrared", "gruneisen_parameter": 0.1, "slope_cm-1_per_GPa": 1.2, "kinetic_energy_and_motion": "F 97%"}, {"frequency_cm-1": 192, "symmetry": "A1u", "allowed_in": "neither Raman nor infrared", "gruneisen_parameter": 1.14, "slope_cm-1_per_GPa": 12.1, "kinetic_energy_and_motion": "F 86%"}, {"frequency_cm-1": 195, "symmetry": "A1g", "allowed_in": "Raman", "gruneisen_parameter": 3.99, "slope_cm-1_per_GPa": 43.1, "kinetic_energy_and_motion": "F 100%"}, {"frequency_cm-1": 205, "symmetry": "A2u", "allowed_in": "infrared", "gruneisen_parameter": -0.05, "slope_cm-1_per_GPa": -0.6, "kinetic_energy_and_motion": "F 64%, Fe 36%"}, {"frequency_cm-1": 208, "symmetry": "Eu", "allowed_in": "infrared", "gruneisen_parameter": 0.01, "slope_cm-1_per_GPa": 0.1, "kinetic_energy_and_motion": "Fe 52%, F 48%"}, {"frequency_cm-1": 275, "symmetry": "A2g", "allowed_in": "neither Raman nor infrared", "gruneisen_parameter": 0.49, "slope_cm-1_per_GPa": 7.5, "kinetic_energy_and_motion": "F 100%"}, {"frequency_cm-1": 298, "symmetry": "Eg", "allowed_in": "Raman", "gruneisen_parameter": 0.79, "slope_cm-1_per_GPa": 13.1, "kinetic_energy_and_motion": "F 100%"}, {"frequency_cm-1": 372, "symmetry": "Eu", "allowed_in": "infrared", "gruneisen_parameter": 0.39, "slope_cm-1_per_GPa": 8.0, "kinetic_energy_and_motion": "Fe 83%, F 17%"}, {"frequency_cm-1": 380, "symmetry": "A1u", "allowed_in": "neither Raman nor infrared", "gruneisen_parameter": 0.74, "slope_cm-1_per_GPa": 15.6, "kinetic_energy_and_motion": "Fe 86%"}, {"frequency_cm-1": 429, "symmetry": "Eg", "allowed_in": "Raman", "gruneisen_parameter": 0.12, "slope_cm-1_per_GPa": 2.9, "kinetic_energy_and_motion": "F 100%; stretches Fe–F"}, {"frequency_cm-1": 498, "symmetry": "A2u", "allowed_in": "infrared", "gruneisen_parameter": 0.04, "slope_cm-1_per_GPa": 1.2, "kinetic_energy_and_motion": "F 86%; stretches Fe–F"}, {"frequency_cm-1": 505, "symmetry": "Eu", "allowed_in": "infrared", "gruneisen_parameter": 0.09, "slope_cm-1_per_GPa": 2.4, "kinetic_energy_and_motion": "F 87%; stretches Fe–F"}, {"frequency_cm-1": 633, "symmetry": "A2g", "allowed_in": "neither Raman nor infrared", "gruneisen_parameter": -0.12, "slope_cm-1_per_GPa": -4.3, "kinetic_energy_and_motion": "F 100%; stretches Fe–F"}], "bulk_modulus_GPa": 18, "percent_change_of_axes_for_1_percent_of_volume": {"a": 0.52, "c": -0.05}}, "measured": ["Measured: bulk modulus 12 GPa (powder, high-pressure energy-dispersive X-ray diffraction).", "Measured: bulk modulus 14 GPa (time-of-flight neutron powder diffraction to 8.28 GPa)."], "structure": {"cell": {"a": 5.142, "c": 13.426}, "sites": [["Fe", "6b", 0, 0, 0], ["F", "18e", 0.3973, 0, 0.25]], "relaxed_in": "r²SCAN+U (U = 2.5 eV on Fe)", "starting_structure": "a measured one from the Crystallography Open Database"}, "ground_state": {"method": "r²SCAN+U", "program": "dft", "energy_above_hull_meV_per_atom": 0, "magnetic_order": "antiferromagnetic"}, "notes_on_the_results": {"notes": ["A separate calculation of its harmonic spectrum, by frozen waves, found no imaginary mode at its own wavevectors."]}, "run_times": {"this_property": ["r²SCAN+U relaxation in a fixed cell, 5 runs (8 atoms, 432 k-points, spin-polarised): from 8 s (1 step) to 11 s (3 steps) on 16 vCPUs (AMD EPYC), summing to 44 s.", "r²SCAN+U finite-difference Γ-point phonons with their ground state, 3 runs (8 atoms, 108 k-points, spin-polarised): 27 to 30 s each on 16 vCPUs (AMD EPYC), summing to 86 s.", "Together these used 35 vCPU-minutes."]}}